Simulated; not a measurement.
{"material": "amorphous Ge₃₁Sb₇Se₆₂", "nominal_atomic_percent": {"Ge": 31.0, "Sb": 7.0, "Se": 62.0}, "how_its_cells_were_made": "A learned potential (a NEP) cooled 6 melts of about 100 atoms (starting temperature 1200 K) at 0.7 K/ps, under 0.3 GPa, and another, PET-MAD, annealed them. VASP, in r²SCAN+rVV10 without spin, then relaxed each glass's atoms and volume at 0 K. The melts were cooled under a load, which was chosen to bring six trial glasses near their measured densities. So fast a quench leaves more disorder than a real glass has, and the composition may really crystallise or unmix.", "cell": "Number 3 of 6. One cell's values scatter about the glass's.", "atoms_in_the_cell": {"Ge": 31, "Sb": 6, "Se": 61}, "structure": {"method": "A learned potential's quench, last relaxed in r²SCAN+rVV10 by our DFT code.", "cubic_cell_side_angstrom": 14.268, "positions_angstrom": {"Ge": [[7.22, 8.05, 11.18], [6.86, 14.17, 7.42], [0.62, 3.57, 7.71], [9.97, 13.7, 12.96], [9.01, 7.39, 7.58], [9.47, 6.17, 13.14], [11.05, 2.62, 0.59], [2.13, 2.23, 12.03], [2.98, 8.64, 4.93], [0.3, 5.88, 5.9], [1.25, 0.22, 8.77], [11.53, 11.95, 4.57], [3.8, 7.73, 12.16], [4.03, 11.05, 0.98], [0.06, 7.03, 12.36], [11.89, 8.43, 5.63], [3.16, 4.57, 0.4], [2.93, 4.55, 10.26], [3.8, 11.99, 6.71], [9.07, 3.17, 7.08], [6.57, 10.24, 8.44], [7.2, 3.8, 4.02], [3.5, 13.93, 1.95], [8.68, 4.68, 1.43], [6.68, 13.72, 0.35], [9.1, 5.66, 9.51], [3.42, 3.09, 4.4], [9.26, 11.64, 1.57], [14.04, 3.63, 0.2], [8.53, 9.89, 4.61], [12.95, 0.69, 12.3]], "Sb": [[1.52, 13.01, 5.69], [11.46, 0.72, 7.0], [1.15, 10.7, 10.95], [5.58, 13.61, 10.38], [11.98, 9.83, 11.68], [3.15, 8.49, 1.67]], "Se": [[4.3, 3.22, 11.69], [0.29, 12.46, 8.11], [13.83, 5.62, 8.18], [5.76, 1.4, 8.84], [13.67, 1.79, 8.81], [7.69, 10.05, 2.37], [9.4, 11.88, 5.57], [11.28, 3.15, 6.17], [11.43, 7.91, 7.85], [8.62, 0.96, 6.16], [3.45, 9.64, 7.01], [10.59, 6.05, 0.95], [6.79, 9.36, 6.07], [7.85, 0.51, 12.81], [8.2, 8.17, 13.32], [3.15, 4.95, 2.78], [2.23, 0.08, 10.96], [3.3, 6.84, 10.01], [2.99, 3.62, 8.09], [10.94, 14.26, 10.92], [11.69, 0.12, 0.21], [9.15, 2.92, 2.93], [6.81, 5.63, 2.54], [6.88, 5.84, 10.48], [4.7, 12.17, 2.98], [3.87, 12.11, 9.1], [9.6, 11.38, 13.45], [2.24, 0.93, 3.47], [12.36, 3.36, 12.78], [5.27, 9.42, 11.3], [10.08, 8.17, 4.16], [13.79, 9.04, 9.9], [0.81, 4.0, 11.14], [8.13, 4.22, 13.41], [7.74, 12.6, 9.05], [4.9, 8.34, 3.58], [12.63, 8.29, 13.64], [1.85, 8.9, 12.97], [12.94, 3.05, 2.16], [11.51, 11.34, 2.29], [13.18, 6.89, 4.34], [5.93, 11.61, 13.78], [8.63, 9.14, 9.56], [5.75, 13.01, 5.71], [13.63, 11.74, 12.48], [0.77, 5.81, 0.33], [10.77, 6.25, 11.17], [4.98, 1.06, 0.67], [12.32, 14.21, 4.67], [9.18, 3.23, 9.42], [13.05, 10.53, 5.69], [0.34, 3.52, 5.36], [1.37, 1.82, 14.23], [2.57, 6.55, 6.03], [8.35, 13.77, 2.08], [1.5, 9.66, 3.44], [5.73, 2.04, 4.27], [2.48, 0.85, 6.86], [4.77, 6.59, 13.94], [7.7, 4.84, 6.17], [2.21, 12.57, 0.47]]}}, "density": {"method": "The volume that VASP's r²SCAN+rVV10 gave after the learned potential's quench.", "known_error": "It was about 4% under the measured density in 32 chalcogenide glasses and films.", "g_per_cm3": 4.46}, "thermal_conductivity": {"method": "Calculated by the harmonic theory of Allen and Feldman, in r²SCAN+rVV10 without spin, by our plane-wave PAW DFT code. That relaxed the cell's atoms again at its volume, to 0.003 eV/Å, and found its force constants by perturbation theory, at 300 eV and Γ. They were interpolated to 4×4×4 wavevectors, with the long-ranged forces of the Born charges. A mode's diffusivity sums its couplings to the others by the heat flux, and we gave that sum's delta function a Gaussian's standard deviation of 0.41 meV, which is four spacings of the lower half of the modes. The modes have Bose–Einstein statistics, and the structure is frozen at every temperature. Anharmonicity, the long free paths of sound waves, any electrons' heat and a film's interfaces are left out.", "known_error": "It usually reads low, and it failed its check on changes. For about 35 chalcogenide glasses and films at room temperature, it gave a median of about 0.75 of the measured value, and 0.6 to 1.15 for eight in ten. Most bulk selenides read about 0.7, as did Ge₂Sb₂Te₅, the best-measured film, while one laboratory's films and two Te-rich glasses mostly read high. It followed the changes among bulk Ge–Ga–Se glasses, but among like tellurides it did worse than assuming none. Other temperatures are unchecked, and many such glasses soften or crystallise below 600 K.", "at_300_k_w_per_m_k": 0.152, "along_x_y_and_z_at_300_k_w_per_m_k": [0.141, 0.17, 0.145], "by_temperature_w_per_m_k": {"100 K": 0.135, "150 K": 0.145, "200 K": 0.149, "250 K": 0.151, "300 K": 0.152, "400 K": 0.153, "500 K": 0.154, "600 K": 0.154}}, "dielectric_response": {"method": "Perturbation theory in r²SCAN+rVV10 by our DFT code, on one shifted k-point, with the ions' part from the harmonic modes at Γ. One soft mode can dominate that part in a cell.", "known_error": "These weren't checked against measurements, and defect levels in a quenched cell's gap can inflate them. In 99 chalcogenide cells the electronic constant was a median 6% above that of a method in VASP, and the static one 9%.", "electronic_dielectric_constant": 7.63, "static_dielectric_constant": 13.8, "mean_born_charges_e": {"Ge": 2.4, "Sb": 2.72, "Se": -1.49}}, "run_times": ["r²SCAN+rVV10 relaxation, perturbation theory with a field and Allen–Feldman sums in our DFT code (98 atoms): 937 s on 16 vCPUs (AMD EPYC)."]}